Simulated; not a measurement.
{"title": "A matched pair for the selective deposition of Ru: Ru(EtCp)(dmpd), with no inhibitor, on TaN(100) and on SiO₂", "precursor": "Ru(EtCp)(dmpd) [(2,4-dimethylpentadienyl)(ethylcyclopentadienyl)ruthenium]", "co-reactant": "H₂ [hydrogen]", "series": ["Selective deposition: Ru(EtCp)(dmpd) [(2,4-dimethylpentadienyl)(ethylcyclopentadienyl)ruthenium], with no inhibitor, on two surfaces. The first is each member in turn, and the second is amorphous SiO₂ with 4.1 OH per nm²", "Selective deposition: each precursor, with no inhibitor, on two surfaces. The first is bare cubic TaN(100), distorted, and the second is amorphous SiO₂ with 4.1 OH per nm²"], "method": "Plane-wave PAW DFT, on periodic slabs. Learned potentials quenched any glass and proposed the poses and paths, and r²SCAN+rVV10 refined the lowest, so it gives the structures, bond lengths and charges. The other functionals' energies are single points on those structures, with hybrids only where the slab has a gap. A lower pose or path may exist, and only a few sorts of first reaction were searched.", "known_errors": "Such calculations failed our test of whether they predict a measured selectivity. A kinetic rule, which we fixed beforehand, turned their energies into a call of growth on one surface, on the other, or with no selectivity. It was right for 22 of 50 published cases (44%), where always saying “no selectivity” is right for 25. Of the 25 selective cases it got 6 and had 3 backwards, and it called 9 of the other 25 selective. Where all the functionals agreed it was right for 19 of 38. On 24 further cases it got 11, as does that same guess. This tests the slabs, the energies and that rule together, and says nothing of any one energy's accuracy. The simpler comparisons of rates that are given here weren't tested themselves, and neither they nor the methods' agreement should be read as a forecast of whether or where a film grows. Each surface is one small, ideal patch, which is taken to stay as it is. A rate is that of the most reactive site that was found, however scarce, so a face with few such sites can seem as reactive as one with many. Steps, grain boundaries, dirt, later reactions, the precursor's decomposition in the gas and the growth of nuclei are left out, so a ratio of first steps' rates isn't a film's selectivity. This method's transition states missed our check against measurements: r²SCAN+rVV10 put 18 of 19, mostly of small molecules on silicon and metals, lower against the gas than experiments do, and was off by 0.38 eV on average (76% of their mean size, or 3.7 decades in a rate at 250 °C), and rev-vdW-DF2 by 0.30 eV (59%). A second check judged r²SCAN+rVV10's mean errors by pass marks that we fixed beforehand. Its measurements are mostly of small molecules, and its desorptions mostly of weakly bound ones, near 200 K. The 55 free-energy barriers to desorption from metals were 22% off, mostly too high, which passes, but is no better than guessing one value for all (rev-vdW-DF2 was 30% off, mostly too low, and misses). Without Au and Ag r²SCAN+rVV10's error is 32%, which would miss. The 31 on bare oxides and graphite were 18% off, which passes (rev-vdW-DF2 was 29% off, and misses). The 20 prefactors of desorption were 1.5 decades off, mostly too high, which only just passes, but is no better than guessing one value for all. The 16 free-energy barriers to a first reaction on metals were 26% off, mostly too low, which misses (rev-vdW-DF2 was 26% off, mostly too low, and misses). The 14 free-energy barriers to a layer's decomposition on metals were 51% off, mostly too high, which misses, and is no better than guessing one value for all (rev-vdW-DF2 was 50% off, and misses). The worst was four times too high, in a perfect layer that left its fragments no free site, and 3 more layers gave no value. The 10 chances that a precursor reacts at a collision were 4.2 decades off, too high in 8, which misses, and is no better than guessing one value for all (rev-vdW-DF2 was 4.0 decades off, too high in 8, and misses). About half of those references are our estimates from the dose that saturates a face, whereas the calculation is for its best site. The 12 chances that H₂ or CH₄ reacts at a collision with a metal were 1.6 decades off, too high in 12, which passes (rev-vdW-DF2 was 1.0 decades off, too high in 10, and passes). The 43 full layers' densities were 27% off, which misses. On metals the outcome was right for 42 of 43 molecules that react on heating, and 18 of 27 that leave whole, which misses. Another 5 of its slowest cases hadn't ended. No rate was checked for a precursor of Mo, Ru or Hf, on a native oxide, or for any precursor on a layer. The TaN(100) slab isn't in its lowest form. The values here count from the slab as it was prepared, unless they say otherwise. We didn't test whether a state has taken a lower form. Our TaN(100) has only three planes, which may be too few. The SiO₂ slab isn't in its lowest form. The values here count from the slab as it was prepared, unless they say otherwise.", "definitions": "Energies are electronic ones, in eV, with no zero-point term. A binding energy, a top and a reaction energy count from the surface and the molecule apart, and are negative where they lie lower. A reaction's top is its highest saddle, or what stands in for one, and its products may lie higher still. Its barrier is that top above the whole molecule's bound state, as it's given. No barrier was searched between that state and the gas or a path's start, so the desorption barrier is taken as the binding's size. A reaction's values are those of the site where its path was followed, and its product may lie lower at another. A table of the fastest reaction's rates takes each method's own fastest at each temperature. A star marks what is bound to the surface, and ·H a molecule or ligand that has taken up a hydrogen.", "rates": {"about": "Rates are by transition-state theory, from each named method's energies on r²SCAN+rVV10's structures, with a value for each temperature. The spread is the range of the methods' logarithms. rev-vdW-DF2 and optB88-vdW are close kin, so their agreement shows little. Gases are ideal, with their translation, rigid rotation, symmetry number and spin. Calculated vibrations are r²SCAN+rVV10's harmonic ones, of the whole molecule and of the surface's light atoms that it engages. A small imaginary one counts as real, and any under 50 cm⁻¹ is raised to that. Estimated vibrations come from a rule of ours, which turns a gas's rigid motions into soft vibrations and is fitted to calculated ones, so their prefactors are only typical ones. On 919 calculated states, most of them outside that fit, it misses the free energy's thermal part by 12% on average (about 13-fold in a rate at 280 °C), and by far more with bulky ligands, so it's shifted to match a like calculated state where there is one. Where H₂ meets a precursor's fragment, the estimate for a top or an added product is instead the median of the like calculated ones, which misses those by 7% on average. Every site is taken to cover 0.2 nm², to match the calculated one, to ignore its neighbours and to trap each molecule that strikes it while it's empty. Desorption follows from that by detailed balance. “At once” marks a constant over kT/h, about 10¹³ s⁻¹, where this theory fails and no spread is given. A reaction's rate is how fast an unreacted site is converted for good, if that were its only reaction. A product can fall back until its by-product leaves, or until a further step uses it up, which is assumed to take a second. Only the time that a site spends unreacted is counted, so a rate can exceed that step's. An H atom that splits off an arriving molecule on a metal is assumed not to return. The rate includes the wait for a molecule, so it can't exceed the collisions, and methods that all reach that limit may still differ on the barrier. Tunnelling, other conformers and a weakly bound molecule's free gliding are left out, so the spread isn't the whole error. These are single steps on an ideal face, and not rates of growth.", "celsius": [150, 250, 350], "pressures_Pa": {"precursor": 10, "co-reactant": 100}}, "surfaces": {"TaN(100)": {"is": "bare cubic TaN(100), distorted", "note": "Real cubic TaN has vacancies. This perfect, thin slab distorts, which lifts one top N in four and lowers the energy by about 0.17 eV for each top Ta. That pattern is this cell's, not a measured one, and an adsorbate can change it.", "work_function_eV": {"r²SCAN+rVV10": 3.34}}, "SiO₂": {"is": "amorphous SiO₂ with 4.1 OH per nm²", "note": "This is one patch of 1.5 nm² of one glass, whose sites differ from each other and from other patches'. It has strained small rings, and hollows about 5 Å deep.", "slab's_band_edges_from_the_vacuum_eV": {"r²SCAN+rVV10": {"highest_filled": -8.15, "lowest_empty": -1.93}, "HSE06-D3(BJ)": {"highest_filled": -9.09, "lowest_empty": -1.75}}}}, "co_reactant_on_the_clean_surface": {"TaN(100)": {"cell": "1.54 nm², 96 atoms before the gas, 3×3 k-points and 510 eV", "doubts": ["Some of these results are doubtful; see the notes after them."], "whole_molecule": {"shortest_distances_Å": {"its H to the face's Ta": 2.24}, "bader_charge_of_the_bound_molecule_e": 0.0, "binding_energy_eV": {"r²SCAN+rVV10": -0.19, "rev-vdW-DF2": -0.08, "optB88-vdW": -0.08, "spread": "0.11 eV (58%)"}, "vibrations": "calculated", "desorption": {"log10_rate_constant_per_second": {"r²SCAN+rVV10": ["at once", "at once", "at once"], "rev-vdW-DF2": ["at once", "at once", "at once"], "optB88-vdW": ["at once", "at once", "at once"]}}}, "fastest_reaction_by_r²SCAN+rVV10_at_250_C": {"equation": "H₂ → H* + H*, on the face's metal atoms", "doubts": ["Some of these results are doubtful; see the notes after them."], "sort": "scission of its H–H bond on the face's metal atoms", "lengths_at_its_top_Å": {"H–H, parting": 1.07}, "bader_charge_of_the_gas's_atoms_at_its_end_e": -0.92, "barrier_eV": {"r²SCAN+rVV10": 0.33, "rev-vdW-DF2": 0.38, "optB88-vdW": 0.4, "spread": "0.07 eV (21%)"}, "top_eV": {"r²SCAN+rVV10": 0.13, "rev-vdW-DF2": 0.3, "optB88-vdW": 0.32, "spread": "0.19 eV (146%)"}, "reaction_energy_eV": {"r²SCAN+rVV10": -1.17, "rev-vdW-DF2": -0.83, "optB88-vdW": -0.94, "spread": "0.34 eV (29%)"}, "vibrations": "calculated", "log10_prefactor_per_second_at_250_C": 12.2, "notes_on_the_results": {"doubts": ["By r²SCAN+rVV10 at 250 °C its H could return within a second, so its rate holds only if that H is carried off."]}}, "log10_rate_of_the_fastest_reaction_per_site_per_second": {"r²SCAN+rVV10": [2.4, 2.7, 2.9], "rev-vdW-DF2": [0.4, 1.1, 1.5], "optB88-vdW": [0.2, 0.9, 1.4], "spread": [2.2, 1.8, 1.5]}, "other_reactions": [{"equation": "H₂ → H* + H*, with one H going to the face's N", "r²SCAN+rVV10": {"top_eV": 0.4, "reaction_energy_eV": -0.54}, "notes_on_the_results": {"doubts": ["At 250 °C its product mostly falls back."]}}], "notes_on_the_results": {"doubts": ["The single point of the bound molecule has a force of 0.13 eV/Å, where the run that made its structure had 0.02. That run had no spin, and the single point has moments."]}}}, "co_reactant_on_what_the_precursor_leaves_at_250_C": {"SiO₂": {"the_fragment": "It's the product of O–H* + Ru(EtCp)(dmpd) → O–Ru(EtCp)* + Hdmpd. The fragment is taken as given. By r²SCAN+rVV10 at 250 °C and 10 Pa it forms at 10^-3.0 s⁻¹ for each site. That first reaction has doubts of its own. An atom that is called the face's may be the fragment's.", "whole_molecule": {"shortest_distances_Å": {"its H to the face's Ru": 1.74}, "its_most_stretched_bond": "H–H, by 15%", "bader_charge_of_the_bound_molecule_e": -0.03, "binding_energy_eV": {"r²SCAN+rVV10": -0.43, "rev-vdW-DF2": -0.35, "optB88-vdW": -0.35, "HSE06-D3(BJ)": -0.4, "ωB97M-V": -0.42, "spread": "0.08 eV (19%)"}, "vibrations": "calculated", "desorption": {"log10_prefactor_per_second_at_250_C": 15.3, "log10_rate_constant_per_second": {"r²SCAN+rVV10": [11.4, 12.1, 12.6], "rev-vdW-DF2": [12.3, 12.9, "at once"], "optB88-vdW": [12.3, 12.9, "at once"], "HSE06-D3(BJ)": [11.7, 12.4, 12.8], "ωB97M-V": [11.4, 12.2, 12.7], "spread": [0.9, 0.8, null]}}}, "fastest_reaction_by_r²SCAN+rVV10_at_250_C": {"equation": "Ru(EtCp)* + H₂ → RuH* + EtCpH", "doubts": ["Some of these results are doubtful; see the notes after them."], "sort": "transfer of its hydrogen to the fragment's EtCp", "lengths_at_its_top_Å": {"H–H, parting": 2.65, "H–C, forming": 2.07, "Ru–H, forming": 1.59}, "barrier_eV": {"r²SCAN+rVV10": 1.5, "rev-vdW-DF2": 1.35, "optB88-vdW": 1.42, "HSE06-D3(BJ)": 1.62, "ωB97M-V": 1.79, "spread": "0.44 eV (29%)"}, "top_eV": {"r²SCAN+rVV10": 1.08, "rev-vdW-DF2": 1.01, "optB88-vdW": 1.07, "HSE06-D3(BJ)": 1.22, "ωB97M-V": 1.37, "spread": "0.36 eV (33%)"}, "reaction_energy_with_the_by_product_in_the_gas_eV": {"r²SCAN+rVV10": 3.79, "rev-vdW-DF2": 3.8, "optB88-vdW": 3.93, "HSE06-D3(BJ)": 3.65, "ωB97M-V": 3.51, "spread": "0.42 eV (11%)"}, "the_same_with_the_product_settled_to_a_lower_form_which_the_rates_do_not_use_eV": {"r²SCAN+rVV10": 2.72, "rev-vdW-DF2": 3.04, "optB88-vdW": 3.13, "HSE06-D3(BJ)": 2.62, "ωB97M-V": 2.64, "spread": "0.51 eV (19%)"}, "desorption_barrier_of_the_by_product_eV": {"r²SCAN+rVV10": 3.89, "rev-vdW-DF2": 3.82, "optB88-vdW": 3.94, "HSE06-D3(BJ)": 3.64, "ωB97M-V": 3.35, "spread": "0.59 eV (15%)"}, "vibrations": "calculated and estimated", "log10_prefactor_per_second_at_250_C": 12.9, "notes_on_the_results": {"doubts": ["By r²SCAN+rVV10 at 250 °C its product mostly falls back, so its rate rests on the assumed further step, and would be higher if that is quicker.", "Its saddle is very loose, or another motion's."]}}, "log10_rate_of_the_fastest_reaction_per_site_per_second": {"r²SCAN+rVV10": [-10.3, -10.3, -10.3], "rev-vdW-DF2": [-11.1, -11.0, -11.0], "optB88-vdW": [-11.2, -11.1, -11.1], "HSE06-D3(BJ)": [-11.8, -11.3, -11.2], "ωB97M-V": [-13.6, -12.8, -12.5], "spread": [3.3, 2.5, 2.2]}, "other_reactions": [{"equation": "Ru(EtCp)* + H₂ → RuH(EtCp)* + H*, with that H on an atom that held the fragment", "doubts": ["Some of these results are doubtful; see the notes after them."], "r²SCAN+rVV10": {"top_eV": 0.44, "reaction_energy_eV": 0.41}, "notes_on_the_results": {"doubts": ["At 250 °C its product mostly falls back.", "Its product is only a shoulder just past the saddle, and no settled form of it was found."]}}]}}, "comparison": {"about": "These are calculated steps on ideal slabs, and no forecast of whether or where a film grows, even where the methods agree. A rule that we built on such steps called 22 of 50 published cases of selective deposition rightly (44%), where always saying “no selectivity” gets 25. What follows comes from the same states as the rates above. The precursor's uptake is how often an empty site gains it for at least a second. Where the bound molecule stays that long, every collision is assumed to count, less any that a calculated saddle before that state turns back. Otherwise it's the collisions times the chance of its likeliest reaction that leaves its central atom there. It has a range where a product can fall back or carry that atom off, or where the whole molecule, if it ignored its neighbours, would fill most sites but leaves within a second, as the further step that uses that state up takes a second or no time. Where r²SCAN+rVV10 has a by-product leave within that second, its calculated exit is the further step, and gives no range.", "log10_of_the_precursor's_uptake_on_TaN(100)_over_that_on_SiO₂": {"r²SCAN+rVV10": ["0.0 to 7.8", 7.1, 5.8], "rev-vdW-DF2": ["0.1 to 9.6", 8.1, 6.6], "optB88-vdW": ["0.0 to 4.3", 4.3, 3.4], "spread": [5.3, 3.8, 3.2]}, "at_250_C": "By r²SCAN+rVV10, on TaN(100) the precursor binds by 3.4 eV and stays, and is assumed to be taken up at every collision, which is an upper limit, as any barrier on its way in is left out. On TaN(100) its bound state already has a bond far longer than in the gas, and so is partly reacted. On SiO₂ the precursor is taken up by reacting (O–H* + Ru(EtCp)(dmpd) → O–Ru(EtCp)* + Hdmpd), at very roughly 10^-3 s⁻¹. On SiO₂ the top is approximate, so the rate is rough. Its calculated uptake is at least tenfold faster on TaN(100) by all 3 methods."}, "run_times": {"about": "Measured hours of all the calculations that this pair draws on, most of which other records share. A card is a GPU.", "programs": ["dft", "dft", "PET-MAD-S 1.6.0", "dft-python", "simple-dftd3 1.7"], "r²SCAN+rVV10": {"core_hours": 3918.73, "card_hours": 0.22}, "rev-vdW-DF2": {"core_hours": 142.38}, "optB88-vdW": {"core_hours": 143.29}, "HSE06-D3(BJ)": {"core_hours": 38.29, "card_hours": 0.1}, "ωB97M-V": {"core_hours": 86.62, "card_hours": 0.32}, "searches, and other runs": {"core_hours": 625.91, "card_hours": 0.2}}}